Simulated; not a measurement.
{"formula": "BaBi2B4O10", "space_group": "P2_1/c", "property": "point defect", "of": {"defect": "La on Ba's site"}, "method": {"name": "r²SCAN supercell at one k-point, searched from several starting structures in PBEsol, relaxed in VASP, given its energies by single points in our DFT code, corrected for its size, and set against HSE06's band edges", "program": "VASP 6.6.1 for the supercells' structures, with our DFT code for their energies, our DFT code for the band edges and the permittivity, and pydefect 0.10.1 for the correction", "known_error": "Twenty donors' levels were 0.15 eV from measured ones on average, but the seven deeper than 0.1 eV were 0.4 off and the worst 1.4; formation energies were 0.5 eV off for Schottky and Frenkel pairs, nearly all in halides, and a like calculation of neutral oxygen vacancies was 0.8 eV off. All those tests but the oxygen vacancies' had VASP's energies for the supercells, and not our DFT code's. The cells weren't relaxed again in our DFT code, which would usually change the energies only slightly."}, "notes": ["Charges from +1 to −1 were calculated, in a supercell of 136 atoms whose images lie 12.0 Å apart. There, at one mean-value k-point, away from Γ, VASP relaxed eleven defect structures with PBEsol, and then, with r²SCAN, the best at each charge that the defect held. A relaxation stops, often at its first step in the second functional, once it is predicted to gain under 4 meV more in the first or 8 meV in the second, and that gain is counted. One that runs out of steps may have up to 50 meV left. The size correction (after Kumagai and Oba) uses a static permittivity of 11.1 to 16.0 by axis.", "Where La has a partly filled d or f shell, its levels are less sure, since r²SCAN misplaces such a shell.", "Only the nearest neighbours are listed, so longer bonds may be left out. In such a compound of Bi, HSE06's gap may be too wide as well as too narrow, and the levels' depths err with it. The edges' error also passes into the formation energies of charged states, and of those with a shallow or localised carrier.", "The remaining notes are on the crystal's structure and ground state.", "With spin–orbit coupling a gap in r²SCAN is usually too narrow, so it needn't be nearer the real one than the gap without."], "caution": "Some of these results are doubtful; see the notes after them.", "values": {"host_band_gap_eV": 4.7, "stable_charges": [1, 0], "further_charges_may_be_stable": true, "transition_levels": [{"charges": "+1/0", "above_valence_band_eV": null, "below_conduction_band_eV": null}], "formation_energy_with_fermi_level_at_valence_band_top_eV": {"+1": -1.95, "0": null}, "formation_energy_with_fermi_level_in_mid_gap_eV": 0.4, "growth_for_these_energies": {"favours_the_defect": "most", "chemical_potentials_from_elements_at_0_K_eV": {"La": -6.76, "Ba": -5.31}, "in_equilibrium_with": ["elemental Bi", "solid Bi₃B₅O₁₂ from the Materials Project", "solid LaBO₃ from the Materials Project", "solid La₄B₁₄O₂₇ from the Materials Project"]}, "unpaired_electrons": {"+1": 0, "0": 1}}, "structure": {"cell": {"a": 10.173, "b": 6.392, "c": 12.491, "beta": 102.99}, "sites": [["Ba", "4e", 0.1276, 0.0936, 0.3765], ["Bi", "4e", 0.273, 0.6493, 0.6283], ["Bi", "4e", 0.4834, 0.178, 0.6169], ["B", "4e", 0.0063, 0.1094, 0.1048], ["B", "4e", 0.1971, 0.1292, 0.659], ["B", "4e", 0.2166, 0.5842, 0.3276], ["B", "4e", 0.3879, 0.2049, 0.8297], ["O", "4e", 0.0556, 0.5818, 0.6374], ["O", "4e", 0.0889, 0.2353, 0.5766], ["O", "4e", 0.1264, 0.6641, 0.3996], ["O", "4e", 0.1323, 0.0083, 0.73], ["O", "4e", 0.2733, 0.5024, 0.0966], ["O", "4e", 0.2874, 0.7272, 0.7982], ["O", "4e", 0.2889, 0.2124, 0.2257], ["O", "4e", 0.313, 0.0653, 0.8885], ["O", "4e", 0.4385, 0.124, 0.4054], ["O", "4e", 0.4959, 0.0965, 0.7901]], "relaxed_in": "r²SCAN", "starting_structure": "a calculated one from the Materials Project"}, "ground_state": {"method": "r²SCAN", "program": "our DFT code", "energy_above_hull_meV_per_atom": 0, "magnetic_order": "none"}, "notes_on_the_results": {"notes": ["Aligned by the mean electrostatic potential, HSE06's valence-band top lies 0.59 eV below r²SCAN's, and its conduction-band bottom 0.22 eV above r²SCAN's, whose gap is 3.89 eV with the supercell's settings. These values leave out spin–orbit coupling, which narrows the ground state's gap by 0.41 eV. Unless it is said below, a deep level stays put while those edges move, so its depth changes by that edge's shift.", "The formation energies and levels are from single points in our DFT code with r²SCAN, at the same k-point, on the structures that VASP relaxed: the perfect cell's and the defect's at charges of +1, 0 and −1, and also as the trapped electron distorts it. The elements' energies are our DFT code's too, as the chemical potentials are. The structures, the spins, the orbitals that decide which states count and the relaxation that follows a capture are VASP's. So are r²SCAN's own gap and band edges above.", "The charges' crossing (+1/−1) lies 3.87 eV above the valence-band top.", "At a charge of +1, it has 12 O at 2.62 to 3.21 Å and 3 B at 3.00 to 3.33 Å, where Ba had 12 O at 2.76 to 3.19 Å and 3 B at 3.12 to 3.36 Å. At a charge of −1, it has 12 O at 2.62 to 3.31 Å and 3 B at 2.98 to 3.27 Å, where Ba had 12 O at 2.76 to 3.19 Å and 3 B at 3.12 to 3.36 Å, and one Bi atom has moved 0.8 Å away from the defect's site. At a charge of 0 the defect has the localised electron. 99% of its orbital is on one La. The La's 12 bonds to O, of 2.62 to 3.21 Å, change by between −0.01 and +0.30 Å.", "The following capture's numbers are only for information, and aren't settled, since the energy of one of its two charges isn't. At a charge of 0 the defect can capture a hole from the valence-band top, which frees 3.47 eV. The atoms then move, by 3.2 amu^½ Å in mass-weighted distance, and give 0.90 eV to phonons, so the emission peaks at 2.57 eV. Of that relaxation, 0.32 eV is the correction for the cell's size, mostly for the ions' polarisation beyond it. The motion and its forces are only those within the cell. By the forces that set off that motion, the phonons' mean energy is 67 meV, and so the Huang–Rhys factor is 13. That makes the band 0.58 eV wide at half its height in the cold, and 0.62 eV at 300 K. The two states' parabolas cross 1.8 eV up, which is the classical barrier to capture without light. Any error in HSE06's gap passes into these energies.", "At a charge of 0 the electron settles on La, whose empty 4f levels r²SCAN puts too low, so that charge's energy and levels aren't settled. Whether a charge more negative than 0 is stable isn't known, since that turns on an energy that this method can't give.", "These numbers aren't settled, and are only for information. With the Fermi level at the valence-band top, the formation energy came out at 1.52 eV at a charge of 0 and 5.79 eV at −1. A localised carrier's energy is from an orbital of the distorted cell without it, and moves with its band edge from r²SCAN to HSE06. Counted from the valence-band top, the runs put the level (+1/0) at 3.47 eV and the level (0/−1) at 4.27 eV.", "O₂ is taken as no richer than at 1000 K and 1 bar, and all else is at 0 K. With the Fermi level less than 1.95 eV above the valence-band top its energy is below zero, so it would form until it had pushed the Fermi level back.", "Since r²SCAN puts La's 4f levels too low, the charge of 0 may not be stable at all.", "The remaining notes are on the crystal's structure and ground state.", "The ground state's band edges weren't searched for again with spin–orbit coupling, so its gap with that may be too wide.", "Without spin–orbit coupling, a wide gap in r²SCAN of an oxide of Bi is typically within about 10% of the measured edge of absorption."]}, "run_times": {"this_property": ["Our DFT code, r²SCAN single point (68 atoms, 18 k-points): 20 s on 16 vCPUs (AMD EPYC).", "Our DFT code, r²SCAN single point, 5 runs (136 atoms, 1 k-point): from 51 s (charged cell) to 3.7 min (spin-polarised) on 4 vCPUs (Intel Xeon), summing to 9.6 min.", "Our DFT code, HSE06 single point with band energies (68 atoms, 12 k-points, bands at 2 k-points): 6.1 min on 32 vCPUs (AMD EPYC).", "Our DFT code, r²SCAN single point with band energies (68 atoms, 30 k-points, bands at 4 k-points): 18 s on 16 vCPUs (AMD EPYC).", "Our DFT code, r²SCAN DFPT Γ-point phonons, permittivity and Born charges with their ground state (68 atoms, 18 k-points, further k-points of its own for the field's response): 7.0 min on 16 vCPUs (AMD EPYC).", "pydefect, finite-size charge corrections, 20 runs: 2 to 6 s each on 4 vCPUs, summing to 74 s.", "Our DFT code, r²SCAN single point with band energies (68 atoms, 30 k-points, bands at 12 k-points): 3.0 min on 4 vCPUs (Intel Xeon).", "Its runs, timed or not, include those on the perfect crystal, and any on an element, but not those behind its hull of competing phases."]}}